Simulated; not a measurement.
{"formula": "MoO3", "space_group": "Pc", "property": "Seebeck coefficient against doping and temperature", "of": {"carriers": "electrons"}, "method": {"name": "Boltzmann equation at a constant relaxation time, on HSE06's bands with spin–orbit coupling, as our own script fitted them to its levels and r²SCAN's", "program": "The DFT code and BoltzTraP2 26.3.1", "known_error": "In our only tests with gaps over 1 eV in r²SCAN, on three oxides and TiCoSb, whose gaps reach 2.2 eV, it fell short of all 14 measured coefficients, typically by a third."}, "notes": ["BoltzTraP2 interpolated the bands from 213 k-points that symmetry leaves distinct, and misses further points near the edges by about 1 meV.", "Each mass is that of one parabolic band with as many electrons and the same conductivity or Seebeck coefficient.", "While one sign of carrier conducts, the coefficient depends on how the relaxation time changes with energy, and not on its length. The second set of values has scattering in proportion to the density of states, which in doped crystals missed measurements by more, nearly always falling short, and sometimes had the wrong sign.", "The highest power factor is sought among the dopings of 10¹⁷ to 10²¹ per cm³ that give the coefficient the carriers' own sign, and leave the Fermi level within 0.5 eV of the gap.", "Doping only moves the Fermi level in the static crystal's bands, which is crude at 10²¹ per cm³. Phonon drag and polarons are left out, and whether the crystal can be so doped or so heated isn't calculated.", "The remaining notes are on the crystal's structure and ground state.", "The gap in r²SCAN+rVV10 is typically 20 to 30% too narrow, by our tests."], "caution": "Some of these results are doubtful; see the notes after them.", "values": {"net_doping_per_cm3": [1e+18, 1e+19, 1e+20, 1e+21], "seebeck_coefficient_microvolt_per_K": {"300 K": [-563, -364, -168, -26], "600 K": [-623, -425, -227, -51], "900 K": [-658, -459, -261, -75]}, "seebeck_coefficient_with_scattering_by_density_of_states_microvolt_per_K": {"300 K": [-551, -354, -161, -16], "600 K": [-612, -414, -216, -30], "900 K": [-642, -443, -244, -45]}, "seebeck_coefficient_by_axis_microvolt_per_K": {"best conducting": {"300 K": [-563, -365, -169, -27], "600 K": [-624, -426, -228, -55], "900 K": [-660, -462, -264, -83]}, "second": {"300 K": [-562, -364, -168, -23], "600 K": [-621, -423, -225, -42], "900 K": [-652, -454, -255, -59]}, "third": {"300 K": [-476, -278, -81, -26], "600 K": [-547, -350, -158, -327], "900 K": [-714, -520, -353, -328]}}, "conductivity_over_relaxation_time_1e18_per_ohm_m_s": {"300 K": [0.028, 0.28, 2.7, 23], "600 K": [0.026, 0.26, 2.6, 22], "900 K": [0.025, 0.25, 2.4, 20]}, "conductivity_over_relaxation_time_by_axis_1e18_per_ohm_m_s": {"best conducting": {"300 K": [0.053, 0.53, 5.3, 44], "600 K": [0.051, 0.51, 5.0, 43], "900 K": [0.048, 0.48, 4.8, 41]}, "second": {"300 K": [0.03, 0.3, 2.9, 24], "600 K": [0.028, 0.28, 2.8, 22], "900 K": [0.026, 0.26, 2.6, 20]}, "third": {"300 K": [0.00013, 0.0013, 0.0082, 0.0096], "600 K": [6.4e-05, 0.00062, 0.0049, 0.03], "900 K": [5.3e-05, 0.00053, 0.0049, 0.085]}}, "fermi_level_above_the_conduction_band_bottom_eV": {"300 K": [-0.11, -0.05, 0.02, 0.25], "600 K": [-0.27, -0.15, -0.02, 0.24], "900 K": [-0.44, -0.26, -0.07, 0.23]}, "conductivity_mass_in_electron_masses": {"300 K": [1.0, 1.0, 1.0, 1.2], "600 K": [1.1, 1.1, 1.1, 1.3], "900 K": [1.1, 1.1, 1.2, 1.4]}, "seebeck_mass_in_electron_masses": {"300 K": [1.7, 1.7, 1.6, 0.85], "600 K": [1.4, 1.4, 1.3, 0.86], "900 K": [1.2, 1.2, 1.2, 0.87]}, "highest_power_factor_over_relaxation_time_1e10_W_per_m_K2_s": {"300 K": 7.8, "600 K": 15, "900 K": 20}, "doping_at_that_power_factor_per_cm3": {"300 K": 1e+20, "600 K": 2e+20, "900 K": 3e+20}, "seebeck_coefficient_at_that_power_factor_microvolt_per_K": {"300 K": -168, "600 K": -172, "900 K": -176}, "gap_of_these_bands_eV": 2.39}, "structure": {"cell": {"a": 8.363, "b": 4.878, "c": 5.328, "beta": 112.34}, "sites": [["Mo", "2a", 0, 0.23, 0], ["Mo", "2a", 0.4989, 0.2696, 0.2446], ["O", "2a", -0.024, 0.5398, 0.1695], ["O", "2a", 0.107, -0.0299, 0.8019], ["O", "2a", 0.2937, 0.39, 0.1203], ["O", "2a", 0.482, 0.0244, 0.9339], ["O", "2a", 0.6026, 0.5064, 1.0299], ["O", "2a", 0.8024, 0.0815, 0.8817]], "relaxed_in": "r²SCAN+rVV10", "starting_structure": "a calculated one from the Materials Project"}, "ground_state": {"method": "r²SCAN+rVV10", "program": "dft", "energy_above_hull_meV_per_atom": 79, "magnetic_order": "none"}, "notes_on_the_results": {"notes": ["The bands are r²SCAN's, corrected by a fit to HSE06's own levels at 41 k-points. Near the edges the fit misses a point that is left out of it by about 1 meV, on average.", "The bands have a gap of 2.39 eV, against a gap of 1.56 eV in r²SCAN with spin–orbit coupling.", "Within 0.3 eV of their bottom, the conduction bands have minima at Γ (one valley).", "The values without an axis are for grains of all orientations side by side. In so low a symmetry the axes are the conductivity's principal ones, which are found anew at each doping and temperature. It can conduct under 5% as well along the third as it does at best, so the coefficient there is of little use.", "The remaining notes are on the crystal's structure and ground state.", "The crystal's relaxation moved far from the starting structure.", "The crystal lies 79 meV per atom above another structure of this formula, in space group P2_1/c.", "Another structure of this formula, a measured one (COD 9014987) in space group Pnma, lies 55 meV per atom below the crystal."]}, "run_times": {"this_property": ["r²SCAN single point (16 atoms, 48 k-points): 11 s on 4 vCPUs (AMD EPYC).", "r²SCAN single point (16 atoms, 192 k-points): 12 s on 16 vCPUs (Intel Xeon).", "r²SCAN single point with band energies (16 atoms, 48 k-points, bands at 113 k-points): 10 s on 16 vCPUs (AMD EPYC).", "r²SCAN single point with band energies, 2 runs (16 atoms, 48 k-points): 9 s (bands at 10 k-points) and 16 s (bands at 25 k-points) on 4 vCPUs (AMD EPYC).", "r²SCAN+SOC single point with band energies, 5 runs (16 atoms, 48 k-points): from 13 s (bands at 11 k-points) to 42 s (bands at 97 k-points) on 16 vCPUs (AMD EPYC), summing to 2.1 min.", "Gaussian-process model of a hybrid's correction to the bands, 3 runs: 1 to 3 s each on 4 vCPUs (AMD EPYC), summing to 6 s.", "HSE06+SOC single point with band energies, 2 runs (16 atoms, 24 k-points, light settings): 2.4 min (bands at 12 k-points) and 3.3 min (bands at 18 k-points) on 16 vCPUs (AMD EPYC).", "BoltzTraP2, band interpolation and Boltzmann transport (16 atoms, 20 bands, 213 irreducible k-points): 10 s on 4 vCPUs (AMD EPYC).", "BoltzTraP2, band interpolation and search for valleys (16 atoms, 20 bands, 213 irreducible k-points): 4 s on 4 vCPUs (AMD EPYC).", "Together these used 2.2 vCPU-hours."]}}